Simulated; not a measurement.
{"film": "amorphous In–Ga–Zn oxide (In:Ga:Zn = 3:1:1)", "defect": "one added H", "method": "Plane-wave PAW DFT in VASP 6.6.1, with the potentials In_d, Ga_d_GW, Zn, O and H, at 450 eV, in a periodic amorphous cell of about 72 metal atoms, made self-consistent at the one k-point (¼, ¼, ¼). Each run begins with a rough one in PBEsol, which in a charged cell gives a BRMIX warning, as it starts from neutral atoms. Every run is a single point at a structure that r²SCAN relaxed in our DFT code, in a cell that a learned potential had quenched. A defect's structure is a minimum from a search about one site. It needn't be the lowest there, nor its charge the stable one. The cell has one defect for about 100 O, and a uniform background cancels any charge. Its O are matched to the perfect film's by the least movement, which also names any vacant site, and a distance from the defect is from the nearest of that site and its H. r²SCAN and LAK are meta-GGAs, and HSE06 is a screened hybrid. A quadrupole coupling, as NMR sees it, is C_Q = eQV_zz/h, where V_zz is the largest principal value in size of the electric field gradient at the nucleus, with the atoms at rest and no spin. η is that tensor's asymmetry, from 0 to 1, and near 1 the sign of C_Q means little. Q is 2.85783 for ²H, −25.58 for ¹⁷O, 772 for ¹¹⁵In, 107 for ⁷¹Ga and 122 for ⁶⁷Zn, in mb (Pyykkö, Mol. Phys. 116, 1328, 2018), the last good to 8%. The cores are frozen, so their polarisation is left out. The atoms described are any H, any hydroxyl's O, the nearest metal to any H on metal and, where electrons are trapped, the nearby metal or pair of metals whose spheres gain most s electrons in r²SCAN. Beside an H, those must also match the metals that hold the electrons in our DFT code. If that leaves no O or no metal, the most changed one is added, which is that within 4 Å whose 1s level the defect moves most, up or down. In, Ga and Zn count as bonded to O within 2.65, 2.35 and 2.5 Å, and to H within 2.45, 2.2 and 2.25, and H to O within 1.3.", "film's_making": "The film is modelled by 8 cubic, periodic and stoichiometric cells of 168 atoms, with no surface and no hydrogen of their own. A learned potential cooled each from a melt, at 10 K/ps from 1,900 to 700 K, at no pressure. r²SCAN relaxed the cells to zero pressure, though a cube keeps a shear stress of about 1 GPa, and aged them: it put a vacancy (neutral, and +2) or a proton at each O, or a hydride beside each metal atom, relaxed, undid that and relaxed again, and kept any form that was over 0.04 eV lower with no O–O or metal–metal bond. A wider search can still find lower ones. A sputtered or ALD film isn't made so, and its structure may differ.", "known_errors": "Against PySCF's r²SCAN with all electrons in 11 small molecules, the gradients at In, Ga and Zn were on average 10 to 12% too small with the usual potentials, and 2 to 4% with semicore ones, which free the next s and p shells. With either they were about 4% too small at O, and 3% too large at H. In four cells of amorphous InGaZnO₄, semicore potentials raised In's by 10%, Ga's by 9% and Zn's by 4%. No value here is corrected for that. In five defects' cells with the usual potentials, a cutoff of 600 eV or four k-points moved an element's in r²SCAN by under 1% on average. No larger cell was tried, and no second code has repeated a film.", "lab_check": "Against seven measured couplings of Zn, Ga and O in crystalline oxides and hydroxides, r²SCAN's median miss was 20%, which misses our bar of 15%, LAK's 20% and HSE06's 18%. r²SCAN's were 20 to 26% too small at three Ga, 43% at the one Zn, and up to 17% too large at three O. With semicore potentials, which we tried afterwards, its median miss was 18%. We found none at In or H, or in a film.", "series": "Quadrupole couplings: added H atoms in amorphous In–Ga–Zn oxide (In:Ga:Zn = 3:1:1)", "cell": {"name": "cell 8, site 110", "atoms_with_no_defect": "In42 Ga14 Zn14 O98", "side_Å": 12.97, "film's_density_g/cm³": 6.27}, "charge": "+1", "hydrogen_is": "a hydroxyl", "atoms_within_4_Å_of_the_defect_or_described_below,_by_their_numbers_in_this_cell,_xyz_in_Å": "H 168: 0.00 0.00 0.00; O 89: 0.09 -0.95 -0.17; O 70: -0.22 1.45 -1.17; In 18: -0.77 -0.46 -2.18; O 145: 1.95 0.58 1.35; Zn 69: 0.41 0.48 2.46; Zn 67: -1.91 -1.42 0.95; In 7: 2.30 -1.20 0.09; In 35: 1.67 2.00 -0.26; O 120: -2.60 -0.81 -0.85; O 83: 2.51 0.38 -1.34; O 96: -0.80 -1.00 2.77; O 110: -0.95 1.89 2.35; In 31: -1.70 2.83 -1.09; Zn 58: -0.13 -3.44 -0.60; O 105: -1.03 -2.59 -2.19; O 79: -1.00 -3.26 1.11; O 82: -3.23 0.18 1.59; O 159: 2.03 -2.23 1.99; O 99: 1.86 -3.32 -0.47; O 136: 1.50 3.44 1.22; Ga 42: -3.95 0.40 -0.37", "nuclei": [{"nucleus": "²H of atom 168", "is": "a hydroxyl's H", "neighbours_(and_how_many_O_each_metal_has)": "nearest O at 0.974 and 1.88 Å; its O has In at 2.23 Å (6 O), In at 2.24 Å (6 O), Zn at 2.34 Å (6 O)", "C_Q_MHz": {"r²SCAN": 0.268, "LAK": 0.267, "HSE06": 0.271}, "η": {"r²SCAN": 0.03, "LAK": 0.03, "HSE06": 0.03}}, {"nucleus": "¹⁷O of atom 89", "is": "a hydroxyl's O", "neighbours_(and_how_many_O_each_metal_has)": "In at 2.23 Å (6 O), In at 2.24 Å (6 O), Zn at 2.34 Å (6 O); H at 0.974 Å", "from_the_defect_Å": 0.97, "in_the_perfect_film": "Zn at 2.12 Å (5 O), In at 2.12 Å (6 O), In at 2.13 Å (6 O), Zn at 2.14 Å (6 O)", "moved_from_there_Å": 0.23, "in_the_perfect_film_in_r²SCAN": {"C_Q_MHz": 2.55, "η": 0.28}, "C_Q_MHz": {"r²SCAN": -5.79, "LAK": -6.16, "HSE06": -5.77}, "η": {"r²SCAN": 0.16, "LAK": 0.11, "HSE06": 0.19}}, {"nucleus": "¹¹⁵In of atom 18", "is": "the most changed metal within 4 Å", "neighbours": "O at 2.15, 2.18, 2.21, 2.23, 2.24 and 2.29 Å; nearest metal Zn at 3.14 Å", "from_the_defect_Å": 2.35, "in_the_perfect_film": "O at 2.12, 2.19, 2.20, 2.24, 2.26 and 2.30 Å; nearest metal Zn at 3.20 Å", "moved_from_there_Å": 0.11, "in_the_perfect_film_in_r²SCAN": {"C_Q_MHz": 222, "η": 0.42}, "C_Q_MHz": {"r²SCAN": 181, "LAK": 178, "HSE06": 192}, "η": {"r²SCAN": 0.17, "LAK": 0.14, "HSE06": 0.16}}], "other_atoms_within_4_Å": {"columns": "the atom (and its neighbours), its distance from the defect in Å, C_Q in MHz in the perfect film in r²SCAN, the same here in r²SCAN, LAK and HSE06, and η here in r²SCAN", "rows": ["O 70 (In3) 1.88 6.24 5.56 5.12 5.89 0.15", "O 145 (In3Zn) 2.44 -1.44 1.35 1.33 -1.43 0.95", "Zn 69 (4 O) 2.54 29.1 24.6 25.0 25.2 0.80", "Zn 67 (6 O) 2.56 -17.2 -15.4 -15.8 -15.7 0.58", "In 7 (6 O) 2.59 159 138 134 144 0.81", "In 35 (5 O) 2.62 -246 -275 -273 -293 0.20", "O 120 (InGaZn2) 2.85 -1.89 1.89 1.84 1.98 0.91", "O 83 (In3) 2.87 4.78 4.92 4.51 5.26 0.75", "O 96 (In2Zn2) 3.05 -2.07 -2.22 1.94 -2.50 0.99", "O 110 (In2Zn2) 3.17 2.96 3.14 2.90 3.34 0.06", "In 31 (4 O) 3.47 -140 -130 -128 -137 0.41", "Zn 58 (4 O, was 5 O) 3.49 6.7 18.1 18.5 18.5 0.60", "O 105 (In2Zn2, was In2Zn3) 3.54 -2.18 1.62 1.48 1.73 0.86", "O 79 (In2Zn2) 3.58 1.85 -1.70 -1.56 -1.76 0.88", "O 82 (In2GaZn2) 3.61 2.14 -1.69 -1.61 -1.78 0.79", "O 159 (In3) 3.62 3.38 3.56 3.32 3.77 0.84", "O 99 (In2Zn2) 3.83 2.36 2.38 2.22 2.49 0.51", "O 136 (In3) 3.94 4.94 4.90 4.45 5.21 0.80", "Ga 42 (5 O) 3.99 11.2 10.2 10.3 10.6 0.32"]}, "run_times": ["r²SCAN ground state, with core levels and field gradients, in VASP, 2 runs (168 to 169 atoms): 617 to 690 s each on 16 vCPUs (AMD EPYC).", "LAK ground state, with core levels and field gradients, in VASP (169 atoms): 789 s on 16 vCPUs (AMD EPYC).", "HSE06 ground state, with core levels and field gradients, in VASP (169 atoms): 3,997 s on 16 vCPUs (AMD EPYC)."]}